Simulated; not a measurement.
{"formula": "Cs2LiCdBr5", "space_group": "Cmc2_1", "property": "Bader charges", "method": {"name": "r²SCAN+rVV10, with Bader's analysis of the density", "program": "our DFT code", "known_error": "In our tests on over 100 crystals, our DFT code's and VASP's mean charges of an element differed by 0.01 e in the median, and by about 0.3 e at most, in perchlorates, where our DFT code's match a calculation with all the electrons."}, "notes": ["Sites are numbered by element in the order of the structure's list, and are given only where an element's atoms differ by 0.05 e or more.", "A Bader charge is not an oxidation state: in a salt it's usually smaller, and in an alloy it also counts how the atoms share the space.", "Our own script averages the atoms' charges, and gives any maximum of the density on a bond between two like atoms of a non-metal or metalloid to those atoms.", "The remaining notes are on the crystal's structure and ground state.", "The gap of a halide in r²SCAN+rVV10 is typically 25 to 35% too narrow, by our tests."], "values": {"mean_charges_e": {"Cs": 0.84, "Li": 0.9, "Cd": 1.09, "Br": -0.73}, "charges_of_unlike_sites_e": {"Br1": -0.76, "Br2": -0.67, "Br3": -0.72, "Br4": -0.68, "Br5": -0.84}, "mean_basin_volumes_Å3": {"Cs": 37.9, "Li": 3.9, "Cd": 17.7, "Br": 41.4}}, "structure": {"cell": {"a": 4.354, "b": 20.413, "c": 14.1}, "sites": [["Cs", "4a", 0, 0.1103, 0], ["Cs", "4a", 0, 0.1303, 0.3853], ["Li", "4a", 0, 0.4282, 0.2423], ["Cd", "4a", 0, 0.2094, 0.6716], ["Br", "4a", 0, 0.0751, 0.6478], ["Br", "4a", 0, 0.2833, 0.0426], ["Br", "4a", 0, 0.3081, 0.3079], ["Br", "4a", 0, 0.3389, 0.6905], ["Br", "4a", 0, 0.4969, 0.3828]], "relaxed_in": "r²SCAN+rVV10", "starting_structure": "a calculated one from the Alexandria database"}, "ground_state": {"method": "r²SCAN+rVV10", "program": "our DFT code", "energy_above_hull_meV_per_atom": 32, "magnetic_order": "none"}, "notes_on_the_results": {"notes": ["The basins leave out 3% of the cell, where the density is under 0.001 electrons per bohr³."]}, "run_times": {"this_property": ["Our DFT code, r²SCAN+rVV10 single point with Bader charges (18 atoms, 81 k-points): 29 s on 16 vCPUs (Intel Xeon)."]}}